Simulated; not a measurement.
{"formula": "Cs3Ba2CeO6", "space_group": "C2/m", "property": "plasma frequency and Fermi velocity", "method": {"name": "r²SCAN", "program": "Our DFT code and BoltzTraP2 26.3.1", "known_error": "In our tests on 28 metals, its plasma frequencies missed the measured ones by 13% in the median and were mostly too high, most of all in the magnets Fe and FeSn, at 1.7 and 2.6 times the measured."}, "notes": ["BoltzTraP2 interpolated the bands from 1720 irreducible k-points. The sums over the Fermi surface are at 300 K, without spin–orbit coupling. The plasma frequency is Drude's, unscreened. All electrons are taken to have one mean free path λ, which isn't calculated. Correlations that make electrons heavier are left out.", "These are the figures of the magnetic order that is given, and can change much with that order.", "Where Ce's 4f states lie at the Fermi level, their correlation can make the real velocity and plasma frequency far lower.", "The remaining notes are on the crystal's structure and ground state.", "r²SCAN leaves the 4f electron of trivalent Ce at the Fermi level, which can make an insulator a metal. A partly filled 4f shell has several states in r²SCAN, and a calculation can end in one that is up to 0.1 eV per atom above the lowest.", "Without a U, r²SCAN can turn an insulating oxide or halide with moments into a metal.", "r²SCAN can give a metal moments that are too large, or that the real one lacks, and can choose the wrong order."], "caution": "The crystal's structure or ground state is in some doubt; see the notes after the results.", "structure": {"cell": {"a": 6.738, "b": 11.575, "c": 7.198, "beta": 108.5}, "sites": [["Cs", "2a", 0, 0, 0], ["Cs", "4g", 0, 0.3336, 0], ["Ba", "4h", 0, 0.1657, 0.5], ["Ce", "2d", 0, 0.5, 0.5], ["O", "4i", 0.2733, 0, 0.6844], ["O", "8j", 0.2018, 0.358, 0.6788]], "relaxed_in": "r²SCAN", "starting_structure": "a calculated one from the Alexandria database"}, "values": {"plasma_frequency_eV": 0.91, "rms_fermi_velocity_1e5_m_per_s": 0.91, "resistivity_times_mean_free_path_1e-16_ohm_m2": 61.5, "lowest_plasma_frequency_eV": 0.59, "highest_plasma_frequency_eV": 1.06, "resistivity_times_mean_free_path_along_best_axis_1e-16_ohm_m2": 47.6, "resistivity_times_mean_free_path_along_worst_axis_1e-16_ohm_m2": 117, "spin_polarisation_of_current_percent": -100}, "ground_state": {"method": "r²SCAN", "program": "our DFT code", "energy_above_hull_meV_per_atom": 47, "magnetic_order": "ferromagnetic", "kind_of_order_is_decided_in_this_method": false}, "repeats": [{"of": "a sum over the Fermi surface", "report": ["Fermi surface at 300 K, on the structure that our DFT code relaxed, by BoltzTraP2 on VASP's bands in r²SCAN without spin–orbit coupling.", "The plasma frequency is 1.04 eV at 7° from [101], 1.00 along b and 0.58 at 10° from [10−1], with a root mean square of 0.90. The root-mean-square velocity is 0.90 × 10⁵ m/s.", "With one mean free path for all electrons, the resistivity times that path is 48.6 × 10⁻¹⁶ Ω m² at 9° from [101], 52.9 along b and 117 at 13° from [10−1], with a harmonic mean of 62.4.", "The mean plasma frequency is 0.02 eV for the majority spin and 0.90 eV for the minority spin, which add in squares. In this sum the two have 0.00 and 0.84 states per eV and atom. With one relaxation time, the current's spin polarisation is 100%, in favour of the minority spin.", "Each run chooses its own uniform k-mesh, which here has 2,112 points, so part of any difference from another run may be the mesh's."], "run_times": {"this_calculation": ["BoltzTraP2, band interpolation and Boltzmann transport, 3 runs (12 atoms): from 4 s (15 bands, 88 irreducible k-points) to 7 s (15 bands, 597 irreducible k-points) on 4 vCPUs, summing to 16 s."]}}], "notes_on_the_results": {"notes": ["The plasma frequency is 1.06 eV at 6° from [101], 1.00 along b and 0.59 at 10° from [10−1], with a root mean square of 0.91.", "The resistivity times λ is 47.6 × 10⁻¹⁶ Ω m² at 9° from [101], 52.2 along b and 117 at 13° from [10−1], with a harmonic mean of 61.5.", "The mean plasma frequency is 0.02 eV for the majority spin and 0.91 eV for the minority spin, which add in squares. In these sums the two spins have 0.00 and 0.85 states per eV and atom. With one relaxation time, the current's spin polarisation is 100%, in favour of the minority spin.", "The remaining notes are on the crystal's structure and ground state.", "The magnetic order is undecided, since a rougher run with opposed spins, which are slight within the atomic spheres, ended near or below parallel spins and wasn't followed up.", "The ground state's Fermi level lies about 0.2 eV below a gap of about 2.5 eV, with 1 hole between them for every 12 atoms."]}, "run_times": {"this_property": ["Our DFT code, r²SCAN single point with band energies, 8 runs (12 atoms, 360 k-points, spin-polarised): from 16 s (bands at 88 k-points) to 92 s (bands at 320 k-points) on 16 vCPUs, summing to 7.7 min.", "BoltzTraP2, band interpolation and Boltzmann transport, 4 runs (12 atoms): from 4 s (15 bands, 88 irreducible k-points) to 16 s (15 bands, 1,720 irreducible k-points) on 4 vCPUs, summing to 29 s.", "Together these used 2.1 vCPU-hours."]}}